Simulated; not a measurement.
{"formula": "Ba2MgP2", "space_group": "Ibam", "property": "large polarons", "method": {"name": "r²SCAN+rVV10, by Fröhlich's model and Feynman's solution of it, from the band masses, the Born charges and the vibrations at Γ, with the response to a field in r²SCAN", "program": "dft", "known_error": "In our tests on six simple semiconductors and halides, the electrons' coupling lay within 20% of the value that follows from measurements in five (listed by Devreese, arXiv:cond-mat/0004497) and was half of it in CuCl (whose measured phonon we took from memory), and holes, edges of d or f bands and compounds of Pb, Bi or Po weren't tested."}, "notes": ["Masses are in electron masses, at the polar phonons' energy from each band edge, and α is the Fröhlich coupling. The model leaves out short-range forces, which can trap a carrier whatever its α.", "Here k is in the reciprocal vectors of the cell that is given."], "caution": "Some of these results are doubtful; see the notes after them.", "structure": {"cell": {"a": 7.023, "b": 13.079, "c": 6.462}, "sites": [["Ba", "8j", 0.1725, 0.3564, 0], ["Mg", "4a", 0, 0, 0.25], ["P", "8j", 0.2095, 0.1078, 0]], "relaxed_in": "r²SCAN+rVV10", "starting_structure": "a calculated one from the Alexandria database"}, "values": {"electron_frohlich_coupling": 1.11, "electron_polaron_binding_meV": 33, "electron_polaron_mass_m_e": 0.45, "hole_frohlich_coupling": 1.17, "hole_polaron_binding_meV": 35, "hole_polaron_mass_m_e": 0.52, "mean_longitudinal_polar_phonon_meV": 29}, "ground_state": {"method": "r²SCAN+rVV10", "program": "dft", "energy_above_hull_meV_per_atom": 0, "magnetic_order": "none"}, "notes_on_the_results": {"notes": ["ε∞ is 7.61 and ε₀ is 19.9, and 1/ε∞ − 1/ε₀, as a mean over directions, is 0.0804. The longitudinal polar modes that screen most lie between 20 and 42 meV.", "Electrons, at the zone-boundary point k = (0, 1, 0): the conductivity mass is 0.36, and α uses ⟨√m⟩² = 0.40. Summed over the polar modes, α is 1.11, and with a mean phonon of 29 meV the length √(ħ/2mω) is 18.1 Å. The polaron is bound by 32.9 meV, and its mass is 0.45. With the band's anisotropy, the coupling is taken to add to the polaron's mass as α = 1.26 would in a round band. By direction and band, the masses run from about 0.20 to 0.71 or more, so one mass stands for them only roughly.", "Holes, at the zone-boundary point k = (0, 1, 0): the conductivity mass is 0.41, and α uses ⟨√m⟩² = 0.44. Summed over the polar modes, α is 1.17, and with a mean phonon of 29 meV the length √(ħ/2mω) is 17.2 Å. The polaron is bound by 34.8 meV, and its mass is 0.52. By direction and band, the masses run from about 0.29 to 0.93 or more, so one mass stands for them only roughly.", "With so narrow a calculated gap, ε∞ and a light band's mass can be far off, and the polarons' values with them.", "The remaining notes are on the crystal's structure and ground state.", "At its size, the gap in r²SCAN+rVV10 is typically 20 to 40% too narrow, by our tests, and can be under half the real one."]}, "run_times": {"this_property": ["r²SCAN+rVV10 finite-difference Γ-point phonons with their ground state (10 atoms, 75 k-points): 46 s on 16 vCPUs (Intel Xeon).", "r²SCAN DFPT permittivity and Born charges with their ground state (10 atoms, 75 k-points, 7×7×7 k-mesh for the density and further k-points of its own for the field's response): 53 s on 16 vCPUs (AMD EPYC).", "r²SCAN+rVV10 single point with band energies (10 atoms, 75 k-points, bands at 56 k-points): 5 s on 16 vCPUs (Intel Xeon).", "r²SCAN+rVV10 single point with band energies (10 atoms, 75 k-points, bands at 7 k-points): 9 s on 4 vCPUs (Intel Xeon).", "Together these used 28 vCPU-minutes."]}}